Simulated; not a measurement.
{"formula": "Ca4Cu3Si", "space_group": "Pmm2", "property": "plasma frequency and Fermi velocity", "method": {"name": "r²SCAN", "program": "The DFT code and BoltzTraP2 26.3.1", "known_error": "In our tests on 28 metals, its plasma frequencies missed the measured ones by 13% in the median and were mostly too high, most of all in the magnets Fe and FeSn, at 1.7 and 2.6 times the measured."}, "notes": ["BoltzTraP2 interpolated the bands from 480 irreducible k-points. The sums over the Fermi surface are at 300 K, without spin–orbit coupling. The plasma frequency is Drude's, unscreened. All electrons are taken to have one mean free path λ, which isn't calculated. Correlations that make electrons heavier are left out."], "values": {"plasma_frequency_eV": 3.32, "rms_fermi_velocity_1e5_m_per_s": 4.51, "resistivity_times_mean_free_path_1e-16_ohm_m2": 22.3, "lowest_plasma_frequency_eV": 2.0, "highest_plasma_frequency_eV": 4.08, "resistivity_times_mean_free_path_along_best_axis_1e-16_ohm_m2": 15.5, "resistivity_times_mean_free_path_along_worst_axis_1e-16_ohm_m2": 52.3}, "structure": {"cell": {"a": 4.234, "b": 4.41, "c": 10.268}, "sites": [["Ca", "1a", 0, 0, 0], ["Ca", "1b", 0, 0.5, 0.4964], ["Ca", "1c", 0.5, 0, 0.2838], ["Ca", "1d", 0.5, 0.5, 0.786], ["Cu", "1a", 0, 0, 0.6948], ["Cu", "1b", 0, 0.5, 0.1873], ["Cu", "1c", 0.5, 0, 0.5858], ["Si", "1d", 0.5, 0.5, 0.0902]], "relaxed_in": "r²SCAN", "starting_structure": "a calculated one from the Alexandria database"}, "ground_state": {"method": "r²SCAN", "program": "dft", "energy_above_hull_meV_per_atom": 46, "magnetic_order": "none"}, "notes_on_the_results": {"notes": ["The plasma frequency is 4.08 eV along a, 3.53 along b and 2.00 along c, with a root mean square of 3.32. On their own k-mesh, these sums have 0.50 states per eV and atom at the Fermi level.", "The resistivity times λ is 15.5 × 10⁻¹⁶ Ω m² along a, 19.6 along b and 52.3 along c, with a harmonic mean of 22.3."]}, "run_times": {"this_property": ["r²SCAN single point with band energies (8 atoms, 252 k-points, bands at 82 k-points): 30 s on 4 vCPUs (AMD EPYC).", "r²SCAN single point with band energies, 4 runs (8 atoms, 252 k-points): from 15 s (bands at 195 k-points) to 21 s (bands at 480 k-points) on 16 vCPUs (AMD EPYC), summing to 71 s.", "BoltzTraP2, band interpolation and Boltzmann transport, 3 runs (8 atoms, 7 bands): from 4 s (82 irreducible k-points) to 5 s (480 irreducible k-points) on 4 vCPUs (AMD EPYC), summing to 13 s.", "Together these used 22 vCPU-minutes."]}}